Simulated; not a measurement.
{"material": "amorphous Sr₀.₈Al₀.₂O₁.₁ on Si₃Ge", "family": "amorphous insulators on silicon, germanium and other cubic channels", "design": {"channel": "Si3Ge", "host": "Sr", "guest": "Al", "share": 0.2, "nitrogen": 0}, "what": "one cell of amorphous Sr₀.₈Al₀.₂O₁.₁", "formula": "Al10Sr40O55", "method": "Quenched from the melt with the learned potential PET-MAD, which also gave the vibrations, and relaxed with its cell in r²SCAN (our DFT code). The gap with vibrations is from one snapshot, so its difference from the gap at rest is noisy. A gap is at Γ. It passes over one filled level for every 20 anions, and up to as many empty ones that are spread over fewer than ten atoms. Our DFT code is version 0.2.0, and VASP is version 6.6.1, in our patched build r10. PET-MAD gives forces in two ways, as the gradient of its energy and by a quicker direct prediction, which needn't agree with it. This cell was quenched with the gradient, and the glasses in the method's own check against measurements with the direct forces. The optical permittivity is from r²SCAN in VASP.", "check_against_measurements": {"summary": "This method failed its check, against internal photoemission from one group on 12 channels and photoemission from seven groups on silicon. Between channels, a change in the insulator's conduction edge over the channel's valence edge was 0.68 eV off (root mean square), where 0.5 was allowed and predicting no change gives 0.70. A change of insulator was 0.69 eV off for electrons, against 0.64, and 0.87 for holes, against 0.92. Without silica, both were about twice as far off as predicting no change. Against internal photoemission, the conduction edges of insulators other than silica lay 0.5 eV too low on silicon, on average, and 0.5 eV too high on germanium. Barriers for holes were 0.7 eV too high on average, and Al₂O₃'s and HfO₂'s on silicon 0.9 to 2.3 eV too high. Nine of the alloy channels weren't compared, SiGe among them. The channel's gap, which the barrier for electrons subtracts, is unchecked, as are the density, the permittivity and the bonds.", "properties": {}}, "caveats": ["By our own rule, a cell is partly crystallised if its cations' strongest Bragg peak is over half a perfect crystal's. Glassy ones have 0.15 to 0.4 of it, and some lie between.", "The hybrid's gaps of these glasses can miss those of real films by about 2 eV either way. Silica's is 9.9 eV against a measured 8.9 (Afanas'ev and Stesmans, 2000)."], "quench_ps": 13.8, "partly_crystallised": false, "density_g_cm3": 4.187, "optical_permittivity_zz": 3.125, "gap_ev": {"r2scan": 2.943, "hse06": 3.883, "dielectric_dependent_pbe0": 5.206, "dielectric_dependent_pbe0_with_vibrations": 5.027}, "cations": {"Al": {"anions_around": 4.0, "median_bond_angstrom": 1.776}, "Sr": {"anions_around": 5.625, "median_bond_angstrom": 2.546}}, "largest_force_left_ev_angstrom": 0.052, "structure_from_learned_potential": {"lattice_angstrom": [[12.29, 0.0, 0.0], [0.0, 12.29, 0.0], [0.0, 0.0, 12.29]], "sites_fractional": [["Al", 0.6826, 0.1433, 0.3226], ["O", 0.6514, 0.4691, 0.4717], ["O", 0.0446, 0.3084, 0.7674], ["Al", 0.3513, 0.0626, 0.563], ["Sr", 0.854, 0.1328, 0.088], ["O", 0.9394, 0.5314, 0.3792], ["O", 0.715, 0.6737, 0.6379], ["Sr", 0.0356, 0.2866, 0.5624], ["O", 0.9177, 0.0982, 0.8949], ["O", 0.3504, 0.6861, 0.7648], ["O", 0.8168, 0.1837, 0.2842], ["O", 0.9877, 0.047, 0.2558], ["O", 0.2063, 0.9932, 0.2712], ["O", 0.0835, 0.8724, 0.1127], ["Sr", 0.8629, 0.7868, 0.7267], ["Al", 0.5581, 0.0432, 0.1062], ["Sr", 0.1001, 0.6928, 0.0316], ["Sr", 0.0256, 0.9253, 0.9099], ["Al", 0.0761, 0.9294, 0.2422], ["Sr", 0.6397, 0.4806, 0.9024], ["O", 0.996, 0.565, 0.1264], ["Al", 0.5608, 0.3662, 0.4179], ["Sr", 0.3557, 0.0222, 0.8546], ["Sr", 0.85, 0.283, 0.8129], ["Sr", 0.9854, 0.5643, 0.8109], ["Sr", 0.8582, 0.9187, 0.4093], ["O", 0.9476, 0.7409, 0.9073], ["Sr", 0.6816, 0.0727, 0.8885], ["O", 0.7342, 0.7444, 0.4061], ["O", 0.5004, 0.1034, 0.9888], ["O", 0.0127, 0.9207, 0.71], ["O", 0.7507, 0.4645, 0.2076], ["Sr", 0.5641, 0.7867, 0.7765], ["Sr", 0.8484, 0.6353, 0.2355], ["O", 0.6724, 0.7213, 0.1669], ["Sr", 0.3658, 0.5125, 0.8832], ["O", 0.2714, 0.9442, 0.5848], ["O", 0.2328, 0.0937, 0.0112], ["O", 0.686, 0.9803, 0.0838], ["Sr", 0.3998, 0.2886, 0.6925], ["Al", 0.3222, 0.761, 0.885], ["O", 0.4693, 0.4241, 0.0314], ["Al", 0.3203, 0.6121, 0.4013], ["Sr", 0.3614, 0.4768, 0.189], ["Sr", 0.6078, 0.024, 0.5721], ["Sr", 0.3672, 0.2471, 0.02], ["O", 0.8316, 0.4674, 0.8651], ["Sr", 0.5359, 0.5665, 0.6085], ["O", 0.5849, 0.1437, 0.2136], ["O", 0.6051, 0.6685, 0.9214], ["Sr", 0.1418, 0.1759, 0.1915], ["Sr", 0.4971, 0.7317, 0.0656], ["Sr", 0.0684, 0.4374, 0.2528], ["Sr", 0.3027, 0.3528, 0.4408], ["O", 0.0241, 0.2669, 0.3537], ["O", 0.2477, 0.7086, 0.4833], ["O", 0.2221, 0.5294, 0.3343], ["O", 0.7434, 0.2702, 0.9978], ["O", 0.652, 0.2551, 0.4052], ["O", 0.8576, 0.3571, 0.5869], ["O", 0.9477, 0.095, 0.482], ["O", 0.209, 0.8487, 0.8759], ["O", 0.0346, 0.8488, 0.3529], ["O", 0.1716, 0.5064, 0.8187], ["O", 0.2981, 0.2873, 0.2162], ["O", 0.713, 0.1526, 0.7091], ["O", 0.5552, 0.8111, 0.5603], ["Sr", 0.8775, 0.4193, 0.0523], ["Sr", 0.0688, 0.6719, 0.4263], ["O", 0.7217, 0.8908, 0.8274], ["Sr", 0.1332, 0.0102, 0.465], ["Sr", 0.0899, 0.1991, 0.9243], ["Sr", 0.3923, 0.1113, 0.3034], ["O", 0.4179, 0.6702, 0.3113], ["Sr", 0.282, 0.9241, 0.0923], ["Sr", 0.393, 0.8361, 0.4591], ["O", 0.3782, 0.5326, 0.5041], ["O", 0.2165, 0.3764, 0.6309], ["O", 0.5046, 0.4139, 0.298], ["O", 0.4781, 0.3159, 0.52], ["O", 0.4245, 0.0934, 0.6829], ["O", 0.446, 0.0228, 0.4616], ["O", 0.3101, 0.6728, 0.0011], ["Al", 0.1725, 0.3719, 0.7693], ["Sr", 0.1645, 0.8153, 0.6807], ["O", 0.7737, 0.8935, 0.5798], ["O", 0.5274, 0.4327, 0.749], ["Sr", 0.8183, 0.3701, 0.3702], ["O", 0.2647, 0.1579, 0.496], ["Sr", 0.6153, 0.3324, 0.1413], ["O", 0.6911, 0.018, 0.3845], ["Sr", 0.7555, 0.7872, 0.9909], ["Sr", 0.6066, 0.5916, 0.3123], ["Sr", 0.6232, 0.8748, 0.2708], ["Al", 0.6931, 0.7782, 0.5409], ["O", 0.2702, 0.3025, 0.8513], ["O", 0.4654, 0.9541, 0.1751], ["O", 0.0103, 0.2746, 0.0856], ["O", 0.0203, 0.648, 0.6276], ["Al", 0.9422, 0.1499, 0.3479], ["Sr", 0.6678, 0.3139, 0.6189], ["O", 0.429, 0.8528, 0.9167], ["Sr", 0.2345, 0.5746, 0.6372], ["Sr", 0.8453, 0.5501, 0.5543], ["Sr", 0.8763, 0.0472, 0.6725]]}, "structure_after_r2scan": {"lattice_angstrom": [[12.274, -0.088, 0.339], [-0.088, 12.434, -0.299], [0.339, -0.299, 12.112]], "sites_fractional": [["Al", 0.6849, 0.1399, 0.3359], ["O", 0.6574, 0.4694, 0.4698], ["O", 0.039, 0.3315, 0.7736], ["Al", 0.3615, 0.0503, 0.556], ["Sr", 0.8599, 0.1308, 0.0918], ["O", 0.9393, 0.5186, 0.3747], ["O", 0.7002, 0.6775, 0.6485], ["Sr", 0.0263, 0.2954, 0.5613], ["O", 0.9275, 0.1021, 0.8839], ["O", 0.3667, 0.6969, 0.7315], ["O", 0.8194, 0.1821, 0.296], ["O", 0.9864, 0.0461, 0.2504], ["O", 0.2078, 0.0018, 0.2581], ["O", 0.0884, 0.8765, 0.1009], ["Sr", 0.8621, 0.7821, 0.7292], ["Al", 0.5687, 0.0406, 0.1179], ["Sr", 0.1016, 0.6943, 0.0206], ["Sr", 0.0244, 0.9257, 0.9077], ["Al", 0.08, 0.9341, 0.2349], ["Sr", 0.6326, 0.4987, 0.9161], ["O", 0.9978, 0.5672, 0.1267], ["Al", 0.5636, 0.3669, 0.4241], ["Sr", 0.3199, 0.0078, 0.8096], ["Sr", 0.846, 0.2855, 0.8158], ["Sr", 0.9781, 0.5578, 0.8097], ["Sr", 0.8607, 0.9177, 0.4106], ["O", 0.9473, 0.7414, 0.9042], ["Sr", 0.6822, 0.0816, 0.8983], ["O", 0.8177, 0.7238, 0.4396], ["O", 0.5167, 0.1233, 0.0198], ["O", 0.0069, 0.9133, 0.6963], ["O", 0.7436, 0.4558, 0.2067], ["Sr", 0.5862, 0.7945, 0.7949], ["Sr", 0.8373, 0.6272, 0.245], ["O", 0.6647, 0.7318, 0.1992], ["Sr", 0.3629, 0.5126, 0.8847], ["O", 0.27, 0.9515, 0.6121], ["O", 0.2282, 0.093, 0.983], ["O", 0.6995, 0.9916, 0.0803], ["Sr", 0.395, 0.2885, 0.6928], ["Al", 0.3274, 0.7659, 0.8614], ["O", 0.4673, 0.4201, 0.0272], ["Al", 0.3098, 0.6251, 0.382], ["Sr", 0.3649, 0.4604, 0.1933], ["Sr", 0.6159, 0.04, 0.5762], ["Sr", 0.3682, 0.2401, 0.008], ["O", 0.8204, 0.4673, 0.8758], ["Sr", 0.5294, 0.5601, 0.613], ["O", 0.5867, 0.1333, 0.2353], ["O", 0.6077, 0.6877, 0.9419], ["Sr", 0.141, 0.1749, 0.1868], ["Sr", 0.4824, 0.7383, 0.092], ["Sr", 0.0682, 0.4354, 0.2479], ["Sr", 0.3071, 0.3429, 0.4294], ["O", 0.0287, 0.2634, 0.3549], ["O", 0.2314, 0.7212, 0.4685], ["O", 0.2204, 0.5153, 0.3495], ["O", 0.7535, 0.2583, 0.0026], ["O", 0.6432, 0.2477, 0.4285], ["O", 0.8524, 0.3649, 0.594], ["O", 0.9538, 0.0943, 0.487], ["O", 0.2047, 0.8402, 0.8566], ["O", 0.0423, 0.8587, 0.3496], ["O", 0.1748, 0.5243, 0.8078], ["O", 0.3061, 0.2704, 0.212], ["O", 0.712, 0.1599, 0.7137], ["O", 0.5818, 0.7572, 0.4749], ["Sr", 0.8765, 0.417, 0.0555], ["Sr", 0.0454, 0.68, 0.4215], ["O", 0.7418, 0.8985, 0.8409], ["Sr", 0.1381, 0.9995, 0.4697], ["Sr", 0.09, 0.2107, 0.9171], ["Sr", 0.3856, 0.0926, 0.3013], ["O", 0.3977, 0.6525, 0.2653], ["Sr", 0.2873, 0.9315, 0.0679], ["Sr", 0.3982, 0.798, 0.5404], ["O", 0.395, 0.5858, 0.4849], ["O", 0.2174, 0.376, 0.6236], ["O", 0.5016, 0.3994, 0.3056], ["O", 0.4692, 0.355, 0.5332], ["O", 0.4351, 0.0994, 0.6695], ["O", 0.4511, 0.9801, 0.4598], ["O", 0.3148, 0.688, 0.9805], ["Al", 0.1706, 0.3867, 0.7665], ["Sr", 0.1477, 0.8009, 0.6713], ["O", 0.7489, 0.8933, 0.5879], ["O", 0.5223, 0.4372, 0.7616], ["Sr", 0.8138, 0.3694, 0.3667], ["O", 0.2884, 0.143, 0.4837], ["Sr", 0.6071, 0.3132, 0.1358], ["O", 0.6977, 0.0167, 0.3922], ["Sr", 0.7552, 0.804, 0.0149], ["Sr", 0.5796, 0.5958, 0.3292], ["Sr", 0.5827, 0.8797, 0.3157], ["Al", 0.7082, 0.7635, 0.5347], ["O", 0.2623, 0.322, 0.8501], ["O", 0.47, 0.9435, 0.1651], ["O", 0.0147, 0.2804, 0.09], ["O", 0.0174, 0.6414, 0.6274], ["Al", 0.945, 0.1474, 0.3532], ["Sr", 0.6666, 0.322, 0.6303], ["O", 0.4218, 0.8719, 0.8895], ["Sr", 0.2281, 0.57, 0.6145], ["Sr", 0.8409, 0.5526, 0.5533], ["Sr", 0.8717, 0.04, 0.6853]]}, "run_times": ["r²SCAN and HSE06 on the channel's crystal in our DFT code (8 atoms): 120 s on 16 vCPUs (Intel Xeon).", "melt and quench of the insulator on the channel with PET-MAD, 10 runs (230 atoms): 908 to 1,190 s each on 16 vCPUs (AMD EPYC, Intel Xeon).", "r²SCAN relaxation of the stack in our DFT code, 10 runs (230 atoms): 244 to 304 s each on 16 vCPUs (AMD EPYC, Intel Xeon).", "melt, quench and vibrations of the glass with PET-MAD, on its energy's gradient, 6 runs (105 atoms): 1,636 to 2,085 s each on 4 vCPUs (Intel Xeon).", "r²SCAN relaxation of the glass in our DFT code, 6 runs (105 atoms): 107 to 632 s each on 16 vCPUs (AMD EPYC, Intel Xeon).", "levels of the glass in our DFT code, once with HSE06 and twice with dielectric-dependent PBE0, 6 runs (105 atoms): 233 to 702 s each on 16 vCPUs (AMD EPYC, Intel Xeon)."]}